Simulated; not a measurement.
{"formula": "Cr2B3", "space_group": "Cmcm", "property": "a calculation that gave no result", "of": {"calculation": "the vibrations' shifts with pressure"}, "method": {"name": "the vibrations' shifts with pressure, for the crystal as relaxed in r²SCAN", "program": "dft"}, "notes": ["The remaining notes are on the crystal's structure and ground state.", "r²SCAN puts the magnetic metals Cr, Fe and Co too low in energy beside many of their compounds, so one that has been made can seem unstable, most of all where that element is among its competing phases.", "r²SCAN can give a metal moments that are too large, or that the real one lacks, and can choose the wrong order."], "caution": "The crystal's structure or ground state is in some doubt; see the notes after the results.", "structure": {"cell": {"a": 3.012, "b": 18.014, "c": 2.935}, "sites": [["Cr", "4c", 0, 0.0731, 0.25], ["Cr", "4c", 0, 0.7964, 0.25], ["B", "4c", 0, 0.3813, 0.25], ["B", "4c", 0, 0.4762, 0.25], ["B", "4c", 0, 0.6722, 0.25]], "relaxed_in": "r²SCAN", "starting_structure": "a measured one from the Crystallography Open Database"}, "ground_state": {"method": "r²SCAN", "program": "dft", "energy_above_hull_meV_per_atom": 12, "magnetic_order": "antiferromagnetic"}, "notes_on_the_results": {"notes": ["The force constants of the relaxed, squeezed and stretched cells couldn't all be had. The electrons, or their response, did not reach self-consistency.", "The remaining notes are on the crystal's structure and ground state.", "In its magnetic order, a distortion strains the crystal by up to 0.2% and shifts atoms by up to 0.01 Å, which is averaged out in the structure that is given."]}, "run_times": {"this_calculation": ["r²SCAN relaxation in a fixed cell, 9 runs (20 atoms, 640 k-points, spin-polarised): from 36 s (2 steps) to 78 s (5 steps) on 16 vCPUs (AMD EPYC), summing to 8.5 min.", "r²SCAN finite-difference Γ-point phonons with their ground state, with its SCF unconverged, 2 runs (20 atoms, 640 k-points, spin-polarised): 10 to 20 min each on 16 vCPUs (AMD EPYC).", "Together these used 10 vCPU-hours."]}}